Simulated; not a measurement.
{"formula": "Sc4RuPt3", "space_group": "P4/mmm", "property": "surface energy and work function", "of": {"face": "(0 0 1)", "terminations": ["Sc, with Ru at 1.53 Å beneath it as cut", "Pt, with Sc at 1.60 Å, Pt at 3.24 Å, Sc at 4.87 Å and Pt at 6.47 Å beneath it as cut"]}, "method": {"name": "r²SCAN on a slab", "program": "dft", "known_error": "In our r²SCAN tests, work functions were 0.2 eV too low on average and up to 0.7 (37 faces of 16 crystals), and five elements' mean surface energies within 21% of measurement; compounds' are untested."}, "notes": ["The surface stress is rough: in our test on one face of a metal, it went from 0.8 to 1.9 N/m with the mesh and the thickness.", "The cut breaks 37.2 Sc–Pt (2.86 Å), 9.3 Ru–Pt (3.20 Å) and 9.3 Sc–Sc (3.28 Å) bonds per nm², for the two new faces together.", "The slab's two sides differ, so its energy and stress are their means, and any pair of numbers is in the order of the terminations.", "The slab is bare and stoichiometric. A learned potential (PET-OMat) chose its cut and starting positions, from which r²SCAN relaxed it, with its middle held. A reconstruction may have been missed, and no other thickness was tried.", "The values leave out spin–orbit coupling."], "caution": "Some of these results are doubtful; see the notes after them.", "values": {"mean_surface_energy_J_per_m2": 1.8, "work_function_eV": [2.98, 4.92], "mean_tensile_surface_stress_averaged_over_directions_N_per_m": 1.7, "outer_atoms_move_out_from_slab_middle_A": [{"Sc": -0.03}, {"Pt": -0.17}]}, "structure": {"cell": {"a": 3.278, "c": 12.878}, "sites": [["Sc", "2g", 0, 0, 0.1186], ["Sc", "2g", 0, 0, 0.3731], ["Ru", "1c", 0.5, 0.5, 0], ["Pt", "1d", 0.5, 0.5, 0.5], ["Pt", "2h", 0.5, 0.5, 0.2486]], "relaxed_in": "r²SCAN", "starting_structure": "a calculated one from the Alexandria database", "slab": {"atoms": 8, "thickness_A": 12.9, "surface_cell": {"a": 3.28, "b": 3.28, "gamma": 90.0}}}, "ground_state": {"method": "r²SCAN", "program": "dft", "energy_above_hull_meV_per_atom": 16, "magnetic_order": "none"}, "notes_on_the_results": {"notes": ["The final run, on a finer mesh than the relaxation's, leaves forces of up to 0.09 eV/Å, so the moves are rough.", "Another cut of this face gives 1.79 J/m²."]}, "run_times": {"this_property": ["The learned potential PET-OMat, first guess at the structure, which DFT may not use (8 atoms): 8 s on 4 vCPUs (AMD EPYC).", "The learned potential PET-OMat, screening and relaxations of candidate slabs, 3 runs (at most 112 atoms): from 24 s (1 face) to 3.7 min (15 faces) on 16 vCPUs, summing to 4.6 min.", "r²SCAN relaxation in a fixed cell, 4 runs (cell with vacuum): from 24 s (16 atoms, 64 k-points, 4 steps) to 96 s (40 atoms, 22 k-points, 5 steps) on 16 vCPUs (Intel Xeon), summing to 4.8 min.", "r²SCAN relaxation in a fixed cell (8 atoms, 121 k-points, cell with vacuum, 4 steps): 27 s on 4 vCPUs (Intel Xeon).", "r²SCAN single point, 5 runs: from 29 s (16 atoms, 864 k-points) to 91 s (32 atoms, 85 k-points, cell with vacuum) on 16 vCPUs (Intel Xeon), summing to 5.8 min.", "r²SCAN single point, 4 runs: from 58 s (16 atoms, 144 k-points, cell with vacuum) to 3.4 min (8 atoms, 1,700 k-points) on 4 vCPUs (Intel Xeon), summing to 9.0 min.", "Together these used 4.7 vCPU-hours.", "These runs were for 5 cuts of its faces together."]}}